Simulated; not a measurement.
{"formula": "Y6Ni2Sb", "space_group": "Immm", "property": "Bader charges", "method": {"name": "r²SCAN, with Bader's analysis of the density", "program": "our DFT code", "known_error": "In our tests on over 100 crystals, our DFT code's and VASP's mean charges of an element differed by 0.01 e in the median, and by about 0.3 e at most, in perchlorates, where our DFT code's match a calculation with all the electrons."}, "notes": ["Sites are numbered by element in the order of the structure's list, and are given only where an element's atoms differ by 0.05 e or more.", "A Bader charge is not an oxidation state: in a salt it's usually smaller, and in an alloy it also counts how the atoms share the space.", "Our own script averages the atoms' charges, and gives any maximum of the density on a bond between two like atoms of a non-metal or metalloid to those atoms.", "Electrons between the atoms, as in an electride, count as an atom's unless the density has a maximum there.", "The values leave out spin–orbit coupling."], "structure": {"cell": {"a": 9.297, "b": 9.861, "c": 10.163}, "sites": [["Y", "8l", 0, 0.2943, 0.2243], ["Y", "8m", 0.189, 0, 0.1725], ["Y", "8n", 0.2966, 0.3202, 0], ["Ni", "4g", 0, 0.1432, 0], ["Ni", "4i", 0, 0, 0.3757], ["Sb", "2b", 0, 0.5, 0.5], ["Sb", "2d", 0.5, 0, 0.5]], "relaxed_in": "r²SCAN", "starting_structure": "a calculated one from the Alexandria database"}, "values": {"mean_charges_e": {"Y": 1.09, "Ni": -2.17, "Sb": -2.21}, "charges_of_unlike_sites_e": {"Y1": 0.78, "Y2": 1.24, "Y3": 1.27, "Ni1": -2.09, "Ni2": -2.26}, "mean_basin_volumes_Å3": {"Y": 22.0, "Ni": 28.0, "Sb": 44.9}}, "ground_state": {"method": "r²SCAN", "program": "our DFT code", "energy_above_hull_meV_per_atom": 63, "magnetic_order": "none"}, "run_times": {"this_property": ["Our DFT code, r²SCAN single point with Bader charges (18 atoms, 192 k-points): 27 s on 16 vCPUs (AMD EPYC)."]}}